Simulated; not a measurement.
{"formula": "NbMoIr6", "space_group": "P-6m2", "property": "relaxed structure and formation energy", "method": {"name": "r²SCAN", "program": "dft", "known_error": "On alloys and other crystals with few anions or none in our tests, it missed measured formation enthalpies by 0.05 eV per atom and volumes by 1.5% on average. Its competing phases and elements may have used any of our builds. Put on one zero, their energies agreed within 0.13 meV per atom in nine of ten, but about one magnetic run in fifty ended in another state."}, "notes": ["A learned potential took the relaxation's first steps, and DFT finished it. No distortion of lower symmetry was looked for, except any that an order of spins or orbitals brings, so the crystal may be unstable against one.", "The values with spin–orbit coupling rest on a further run, with no atom moved. All the others leave it out.", "The hull is built from a list of measured and predicted phases of these elements, in the same method. Most of those were relaxed by a learned potential and then loosely by DFT, which in a few left the potential's cell as it was.", "In our tests the cohesive energies of 22 transition metals missed by 0.4 eV per atom on average, and a compound carries its elements' errors in proportion.", "The states at the Fermi level are averaged over about 0.1 eV.", "A label such as Ir1 counts that element's sites, in the structure's order.", "The formation energy is relative to bcc Nb, bcc Mo and fcc Ir.", "Our list of phases has no other structure of this formula, so none was compared."], "values": {"formation_energy_eV_per_atom": -0.524, "energy_above_hull_meV_per_atom": 0, "cohesive_energy_eV_per_atom": 7.38, "band_gap_eV": 0.0, "states_at_fermi_level_per_eV_per_atom": 0.46, "unenhanced_sommerfeld_coefficient_mJ_per_K2_per_mol_of_atoms": 1.07, "density_g_per_cm3": 19.08, "volume_Å3_per_atom": 14.6, "magnetic_order": "none", "formation_energy_with_spin_orbit_eV_per_atom": -0.516, "band_gap_with_spin_orbit_eV": 0.0, "states_at_fermi_level_with_spin_orbit_per_eV_per_atom": 0.46, "dimensions_of_bonding": 3, "is_polar": false, "nearest_neighbours_Å": {"Ir–Ir": 2.71, "Mo–Ir": 2.72, "Nb–Ir": 2.74}, "neighbours": {"Nb": "12 Ir (6 at 2.74 and 6 at 2.76 Å) [anticuboctahedron]", "Mo": "12 Ir (6 at 2.72 and 6 at 2.76 Å) [anticuboctahedron]", "Ir1": "8 Ir (4 at 2.72, 2 at 2.75 and 2 at 2.77 Å), 2 Mo at 2.72 Å and 2 Nb at 2.76 Å [anticuboctahedron]", "Ir2": "8 Ir (2 at 2.71, 4 at 2.72 and 2 at 2.82 Å), 2 Nb at 2.74 Å and 2 Mo at 2.76 Å [anticuboctahedron]"}, "shortest_distances_of_other_pairs_Å": {"Nb–Mo": 3.88}, "lowest_mixture_of_other_formulas": [{"formula": "MoIr3", "space_group": "P6_3/mmc", "share_of_atoms": 0.5, "formation_energy_eV_per_atom": -0.36, "structure_is_from": "the Materials Project"}, {"formula": "NbIr3", "space_group": "P6_3/mmc", "share_of_atoms": 0.5, "formation_energy_eV_per_atom": -0.687, "structure_is_by_analogy": true}], "energy_above_that_mixture_meV_per_atom": -1}, "structure": {"cell": {"a": 5.525, "c": 4.418}, "sites": [["Nb", "1a", 0, 0, 0], ["Mo", "1d", "1/3", "2/3", 0.5], ["Ir", "3j", 0.4995, 0.5005, 0], ["Ir", "3k", 0.8299, 0.1701, 0.5]], "relaxed_in": "r²SCAN", "before_relaxation": {"source": "a calculated one from the Open Quantum Materials Database", "space_group": "P-6m2", "cell": {"a": 5.563, "c": 4.448}, "sites": [["Nb", "1a", 0, 0, 0], ["Mo", "1d", "1/3", "2/3", 0.5], ["Ir", "3j", 0.4998, 0.5002, 0], ["Ir", "3k", 0.83, 0.17, 0.5]]}}, "notes_on_the_results": {"notes": ["The NbIr₃ in the mixture lies 9 meV per atom below a measured form, which is in space group Pm-3m (COD 1538111).", "No lower state came from starting with parallel or opposed spins."]}, "run_times": {"relaxation_and_ground_state": ["The learned potential PET-MAD, first guess at the structure, which DFT may not use (8 atoms): 13 s on 4 vCPUs (AMD EPYC).", "r²SCAN single point, 8 runs: from 8 s (8 atoms, 392 k-points, light settings) to 38 s (16 atoms, 196 k-points, spin-polarised, light settings) on 4 vCPUs, summing to 2.9 min.", "r²SCAN single point, 2 runs (16 atoms, 192 k-points, spin-polarised, light settings): 19 s each on 16 vCPUs (AMD EPYC).", "r²SCAN relaxation (8 atoms, 441 k-points, 4 steps): 22 s on 4 vCPUs (Intel Xeon).", "r²SCAN relaxation (8 atoms, 891 k-points, 4 steps): 17 s on 16 vCPUs (Intel Xeon).", "r²SCAN single point with band energies (8 atoms, 441 k-points, bands at 166 k-points): 28 s on 4 vCPUs (AMD EPYC).", "r²SCAN single point with density of states (8 atoms, 189 k-points, 1,512-point k-mesh for the density of states): 17 s on 4 vCPUs (Intel Xeon).", "r²SCAN+SOC single point with density of states (8 atoms, 189 k-points, 1,512-point k-mesh for the density of states): 17 s on 16 vCPUs (AMD EPYC).", "Together these used 36 vCPU-minutes."]}}